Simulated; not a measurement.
{"formula": "La2Ni4Ga3", "space_group": "Cmce", "property": "plasma frequency and Fermi velocity", "method": {"name": "r²SCAN", "program": "The DFT code and BoltzTraP2 26.3.1", "known_error": "In our tests on 28 metals, its plasma frequencies missed the measured ones by 13% in the median and were mostly too high, most of all in the magnets Fe and FeSn, at 1.7 and 2.6 times the measured."}, "notes": ["BoltzTraP2 interpolated the bands from 2090 irreducible k-points. The sums over the Fermi surface are at 300 K, without spin–orbit coupling. The plasma frequency is Drude's, unscreened. All electrons are taken to have one mean free path λ, which isn't calculated. Correlations that make electrons heavier are left out."], "structure": {"cell": {"a": 5.624, "b": 15.547, "c": 6.882}, "sites": [["La", "8f", 0, 0.1064, 0.4228], ["Ni", "8e", 0.25, 0.4249, 0.25], ["Ni", "8f", 0, 0.1716, 0.0052], ["Ga", "4a", 0, 0, 0], ["Ga", "8e", 0.25, 0.2654, 0.25]], "relaxed_in": "r²SCAN", "starting_structure": "a calculated one from the Alexandria database"}, "values": {"plasma_frequency_eV": 2.57, "rms_fermi_velocity_1e5_m_per_s": 2.43, "resistivity_times_mean_free_path_1e-16_ohm_m2": 20.2, "lowest_plasma_frequency_eV": 2.35, "highest_plasma_frequency_eV": 2.73, "resistivity_times_mean_free_path_along_best_axis_1e-16_ohm_m2": 18.5, "resistivity_times_mean_free_path_along_worst_axis_1e-16_ohm_m2": 23.4}, "ground_state": {"method": "r²SCAN", "program": "dft", "energy_above_hull_meV_per_atom": 78, "magnetic_order": "none"}, "notes_on_the_results": {"notes": ["The plasma frequency is 2.73 eV along a, 2.63 along c and 2.35 along b, with a root mean square of 2.57. On their own k-mesh, these sums have 0.72 states per eV and atom at the Fermi level.", "The resistivity times λ is 18.5 × 10⁻¹⁶ Ω m² along a, 19.2 along c and 23.4 along b, with a harmonic mean of 20.2."]}, "run_times": {"this_property": ["r²SCAN single point with band energies, 12 runs (18 atoms, 160 k-points): from 15 s (bands at 51 k-points) to 2.1 min (bands at 697 k-points) on 16 vCPUs, summing to 13 min.", "BoltzTraP2, band interpolation and Boltzmann transport, 5 runs (18 atoms, 8 bands): from 3 s (51 irreducible k-points) to 21 s (2,090 irreducible k-points) on 4 vCPUs (AMD EPYC), summing to 35 s.", "Together these used 3.5 vCPU-hours."]}}